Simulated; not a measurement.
{"formula": "Mg6AuIn", "space_group": "P-6m2", "property": "relaxed structure and formation energy", "method": {"name": "r²SCAN", "program": "dft", "known_error": "On alloys and other crystals with few anions or none in our tests, it missed measured formation enthalpies by 0.05 eV per atom and volumes by 1.5% on average. Its competing phases and elements may have used any of our builds. Put on one zero, their energies agreed within 0.13 meV per atom in nine of ten, but about one magnetic run in fifty ended in another state."}, "notes": ["A learned potential took the relaxation's first steps, and DFT finished it. No distortion of lower symmetry was looked for, except any that an order of spins or orbitals brings, so the crystal may be unstable against one.", "The values with spin–orbit coupling rest on a further run, with no atom moved. All the others leave it out.", "The hull is built from a list of measured and predicted phases of these elements, in the same method. Most of those were relaxed by a learned potential and then loosely by DFT, which in a few left the potential's cell as it was.", "In our tests the cohesive energies of 22 transition metals missed by 0.4 eV per atom on average, and a compound carries its elements' errors in proportion.", "The states at the Fermi level are averaged over about 0.1 eV.", "A label such as Mg1 counts that element's sites, in the structure's order.", "The formation energy is relative to hcp Mg, fcc Au and tetragonal In.", "Our list of phases has no other structure of this formula, so none was compared."], "structure": {"cell": {"a": 6.213, "c": 4.873}, "sites": [["Mg", "3j", 0.5003, 0.4997, 0], ["Mg", "3k", 0.8403, 0.1597, 0.5], ["Au", "1a", 0, 0, 0], ["In", "1d", "1/3", "2/3", 0.5]], "relaxed_in": "r²SCAN", "before_relaxation": {"source": "a calculated one from the Open Quantum Materials Database", "space_group": "P-6m2", "cell": {"a": 6.229, "c": 4.938}, "sites": [["Mg", "3j", 0.5004, 0.4996, 0], ["Mg", "3k", 0.8391, 0.1609, 0.5], ["Au", "1a", 0, 0, 0], ["In", "1d", "1/3", "2/3", 0.5]]}}, "values": {"formation_energy_eV_per_atom": -0.224, "energy_above_hull_meV_per_atom": 48, "cohesive_energy_eV_per_atom": 2.24, "band_gap_eV": 0.0, "states_at_fermi_level_per_eV_per_atom": 0.3, "unenhanced_sommerfeld_coefficient_mJ_per_K2_per_mol_of_atoms": 0.71, "density_g_per_cm3": 4.67, "volume_Å3_per_atom": 20.36, "magnetic_order": "none", "formation_energy_with_spin_orbit_eV_per_atom": -0.232, "band_gap_with_spin_orbit_eV": 0.0, "states_at_fermi_level_with_spin_orbit_per_eV_per_atom": 0.29, "dimensions_of_bonding": 3, "is_polar": false, "nearest_neighbours_Å": {"Mg–Au": 2.98, "Mg–Mg": 2.98, "Mg–In": 3.03}, "neighbours": {"Mg1": "2 In at 3.03 Å, 8 Mg (4 at 3.05, 2 at 3.10 and 2 at 3.11 Å) and 2 Au at 3.11 Å [anticuboctahedron]", "Mg2": "8 Mg (2 at 2.98, 4 at 3.05 and 2 at 3.24 Å), 2 Au at 2.98 Å and 2 In at 3.11 Å [anticuboctahedron]", "Au": "12 Mg (6 at 2.98 and 6 at 3.11 Å) [anticuboctahedron]", "In": "12 Mg (6 at 3.03 and 6 at 3.11 Å) [anticuboctahedron]"}, "lowest_mixture_of_other_formulas": [{"formula": "Mg3Au", "space_group": "P6_3cm", "share_of_atoms": 0.5, "formation_energy_eV_per_atom": -0.434, "structure_is_from": "the Materials Project"}, {"formula": "Mg3In", "space_group": "Pm-3m", "share_of_atoms": 0.5, "formation_energy_eV_per_atom": -0.111, "structure_is_from": "the Materials Project"}], "energy_above_that_mixture_meV_per_atom": 48}, "notes_on_the_results": {"notes": ["No moments survive from a start with parallel spins."]}, "run_times": {"relaxation_and_ground_state": ["The learned potential PET-MAD, first guess at the structure, which DFT may not use (8 atoms): 14 s on 4 vCPUs (AMD EPYC).", "r²SCAN single point, 4 runs (8 atoms): from 6 s (288 k-points, light settings) to 16 s (80 k-points, spin-polarised) on 4 vCPUs, summing to 45 s.", "r²SCAN relaxation (8 atoms, 288 k-points, 5 steps): 18 s on 4 vCPUs (Intel Xeon).", "r²SCAN relaxation (8 atoms, 640 k-points, 4 steps): 11 s on 16 vCPUs (AMD EPYC).", "r²SCAN single point with band energies (8 atoms, 392 k-points, bands at 148 k-points): 8 s on 16 vCPUs (AMD EPYC).", "r²SCAN single point with density of states (8 atoms, 150 k-points, 1,200-point k-mesh for the density of states): 16 s on 4 vCPUs (Intel Xeon).", "r²SCAN+SOC single point with density of states (8 atoms, 150 k-points, 1,200-point k-mesh for the density of states): 26 s on 16 vCPUs (AMD EPYC).", "Together these used 18 vCPU-minutes."]}}